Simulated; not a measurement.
{"formula": "Sc2Fe3Ir", "space_group": "P6_3/mmc", "property": "magnetic moments under pressure", "method": {"name": "r²SCAN, from cells of slightly less and more volume with the shape and atoms relaxed, at 0 K", "program": "dft", "known_error": "In our tests of r²SCAN on three strongly magnetic metals, the net moment's fall with pressure was within 12% of the measured one in two of them, but three times too small in YFe₂, and in 29 crystals whose d ln m/d ln V was 1 or more, another meta-GGA found no magnetic order in half, and typically differed by a factor of two in the rest."}, "notes": ["The values leave out spin–orbit coupling.", "The remaining notes are on the crystal's structure and ground state.", "r²SCAN puts the magnetic metals Cr, Fe and Co too low in energy beside many of their compounds, so one that has been made can seem unstable, most of all where that element is among its competing phases.", "r²SCAN can give a metal moments that are too large, or that the real one lacks, and can choose the wrong order."], "values": {"log_moment_slope_with_log_volume": 1.17, "hydrostatic_bulk_modulus_GPa": 130}, "structure": {"cell": {"a": 4.995, "c": 8.436}, "sites": [["Sc", "4f", "1/3", "2/3", 0.062], ["Fe", "6h", 0.8294, 0.6588, 0.25], ["Ir", "2a", 0, 0, 0]], "relaxed_in": "r²SCAN", "starting_structure": "a calculated one from the Alexandria database"}, "ground_state": {"method": "r²SCAN", "program": "dft", "energy_above_hull_meV_per_atom": 40, "magnetic_order": "ferrimagnetic"}, "notes_on_the_results": {"notes": ["With 2% less and more volume (steps of 0.02 in ln V), and the shape and atoms relaxed, in the same magnetic order, the pressure changes by +2.70 and −2.50 GPa, which is a bulk modulus of 130 GPa. Each 1% of volume changes a by 0.34% and c by 0.32%.", "The integral of the spin density's size, which is 1.82 μB per atom, changes by −2.42% when squeezed and by +2.26% when stretched, so d ln m/d ln V is 1.17. The net moment changes by −0.138 and +0.134 μB per formula unit.", "The remaining notes are on the crystal's structure and ground state.", "The crystal lies 40 meV per atom above another structure of this formula, one from Alexandria in space group R-3m."]}, "run_times": {"this_property": ["r²SCAN relaxation in a fixed cell, 5 runs (12 atoms, 600 k-points, spin-polarised): from 9 s (1 step) to 50 s (3 steps) on 16 vCPUs, summing to 2.1 min."]}}